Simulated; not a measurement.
{"formula": "HoErO2(CN2)", "space_group": "P3m1", "property": "relaxed structure and formation energy", "method": {"name": "r²SCAN", "program": "our DFT code", "known_error": "On compounds of trivalent lanthanides with 4f in the core in our tests, it missed measured volumes by 1.5% and five formation enthalpies by 0.1 eV per atom on average. Its competing phases and elements may have used any of our builds. Put on one zero, their energies agreed within 0.13 meV per atom in nine of ten, but about one magnetic run in fifty ended in another state."}, "notes": ["A learned potential took the relaxation's first steps, and DFT finished it. No distortion of lower symmetry was looked for, except any that an order of spins or orbitals brings, so the crystal may be unstable against one.", "The hull is built from a list of measured and predicted phases of these elements, in the same method. Most of those were relaxed by a learned potential and then loosely by DFT, which in a few left the potential's cell as it was.", "A label such as O1 counts that element's sites, in the structure's order.", "Our list of phases has no other structure of this formula, so none was compared.", "Ho and Er are calculated as trivalent, with their 4f electrons held in the core, so those moments and levels are left out. Their PAW files are pslibrary's, regenerated with an added f projector that was set by agreement with VASP.", "Holding 4f in the core leaves false steps in formation energy from one lanthanide to the next. In our tests against measurement, and relative to La₂O₃, the sesquioxides in plain r²SCAN are bound too weakly by 0.4 eV for each Pr, 0.25 for Nd and 0.1 for Sm, and too strongly by up to 0.1 for Tb to Er and 0.2 for Tm. Gd's and Lu's, with 4f in the valence, are 0.15 and 0.2 too weak on that scale. The steps are smaller in alloys. The energy above the hull mostly cancels these steps. A frozen 4f shell overstates the lanthanides' contraction. In our r²SCAN tests against measured cells, insulators' volumes were typically 2% too large with Pr or Nd and 1 to 2% too small with Dy to Tm, against 0.5% too large with Y, La or Lu.", "The gap in r²SCAN is usually too narrow, but the 4f levels that are left out, above all Pr's and Tb's, can really lie inside a wide gap, and make the real one narrower still."], "structure": {"cell": {"a": 3.668, "c": 8.12}, "sites": [["Ho", "1a", 0, 0, 0], ["Er", "1b", "1/3", "2/3", 0.3529], ["C", "1c", "2/3", "1/3", 0.6759], ["O", "1a", 0, 0, 0.28], ["O", "1b", "1/3", "2/3", 0.075], ["N", "1c", "2/3", "1/3", 0.5249], ["N", "1c", "2/3", "1/3", 0.827]], "relaxed_in": "r²SCAN", "before_relaxation": {"source": "a calculated one from the Open Quantum Materials Database", "space_group": "P3m1", "cell": {"a": 3.667, "c": 8.116}, "sites": [["Ho", "1a", 0, 0, 0], ["Er", "1b", "1/3", "2/3", 0.3533], ["C", "1c", "2/3", "1/3", 0.6763], ["O", "1a", 0, 0, 0.2806], ["O", "1b", "1/3", "2/3", 0.075], ["N", "1c", "2/3", "1/3", 0.5242], ["N", "1c", "2/3", "1/3", 0.8285]]}}, "values": {"formation_energy_eV_per_atom": -2.453, "energy_above_hull_meV_per_atom": 0, "band_gap_eV": 4.39, "gap_is_direct": true, "least_direct_gap_eV": 4.39, "density_g_per_cm3": 7.1, "volume_Å3_per_atom": 13.51, "magnetic_order_without_4f_moments": "none", "dimensions_of_bonding": 3, "is_polar": true, "nearest_neighbours_Å": {"C–N": 1.23, "Er–O": 2.2, "Ho–O": 2.2}, "neighbours": {"Ho": "4 O (3 at 2.20 and 1 at 2.27 Å) and 3 N at 2.54 Å", "Er": "4 O (3 at 2.20 and 1 at 2.26 Å) and 3 N at 2.54 Å", "C": "2 N at 1.23 Å (180° apart)", "O1": "3 Er at 2.20 Å and 1 Ho at 2.27 Å", "O2": "3 Ho at 2.20 Å and 1 Er at 2.26 Å", "N1": "1 C at 1.23 Å and 3 Er at 2.54 Å", "N2": "1 C at 1.23 Å and 3 Ho at 2.54 Å"}, "shortest_distances_of_other_pairs_Å": {"Ho–Er": 3.56, "Ho–Ho": 3.67, "Er–Er": 3.67}, "lowest_mixture_of_other_formulas": [{"formula": "Er2O2(CN2)", "space_group": "P-3m1", "share_of_atoms": 0.5, "formation_energy_eV_per_atom": -2.459, "structure_is_from": "the Materials Project"}, {"formula": "Ho2O2(CN2)", "space_group": "P-3m1", "share_of_atoms": 0.5, "formation_energy_eV_per_atom": -2.448, "structure_is_from": "the Materials Project"}], "energy_above_that_mixture_meV_per_atom": 0}, "notes_on_the_results": {"notes": ["Through its 4 O and 3 N, Ho shares edges with 6 Ho and 3 Er. Through its 4 O and 3 N, Er shares edges with 3 Ho and 6 Er. That count leaves out C.", "The formation energy is relative to hcp Ho (taken without spin, though weak 5d moments would lower that metal by about 20 meV per atom in r²SCAN with 4f frozen), hcp Er (taken without spin, though weak 5d moments would lower that metal by about 20 meV per atom in r²SCAN with 4f frozen), graphite, O₂ molecules and N₂ molecules.", "No moments survive from a start with parallel spins.", "The band gap is direct, at Γ. The valence bands are as high at a point near k = (0.05, 0, 0.11), to within 0.01 eV. Here k is in the reciprocal axes of the conventional cell."]}, "run_times": {"relaxation_and_ground_state": ["The learned potential PET-OMat, first guess at the structure, which DFT may not use (7 atoms): 11 s on 4 vCPUs (AMD EPYC).", "Our DFT code, r²SCAN single point, 2 runs (7 atoms): 8 s (500 k-points) and 13 s (144 k-points, spin-polarised) on 4 vCPUs (Intel Xeon).", "Our DFT code, r²SCAN relaxation (7 atoms, 144 k-points, 6 steps): 13 s on 4 vCPUs (Intel Xeon).", "Our DFT code, r²SCAN single point with band energies, 5 runs (7 atoms, 108 k-points): from 5 s (bands at 9 k-points) to 11 s (bands at 99 k-points) on 4 vCPUs (Intel Xeon), summing to 37 s.", "Together these used 5.5 vCPU-minutes."]}}